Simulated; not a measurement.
{"formula": "NiRu2Pt2", "space_group": "I4/mmm", "property": "plasma frequency and Fermi velocity", "method": {"name": "r²SCAN", "program": "The DFT code and BoltzTraP2 26.3.1", "known_error": "In our tests on 28 metals, its plasma frequencies missed the measured ones by 13% in the median and were mostly too high, most of all in the magnets Fe and FeSn, at 1.7 and 2.6 times the measured."}, "notes": ["BoltzTraP2 interpolated the bands from 684 irreducible k-points. The sums over the Fermi surface are at 300 K, without spin–orbit coupling. The plasma frequency is Drude's, unscreened. All electrons are taken to have one mean free path λ, which isn't calculated. Correlations that make electrons heavier are left out.", "These are the figures of the magnetic order that is given, and can change much with that order.", "The remaining notes are on the crystal's structure and ground state.", "r²SCAN can give a metal moments that are too large, or that the real one lacks, and can choose the wrong order."], "caution": "The crystal's structure or ground state is in some doubt; see the notes after the results.", "values": {"plasma_frequency_eV": 6.47, "rms_fermi_velocity_1e5_m_per_s": 4.62, "resistivity_times_mean_free_path_1e-16_ohm_m2": 5.89, "lowest_plasma_frequency_eV": 4.77, "highest_plasma_frequency_eV": 7.17, "resistivity_times_mean_free_path_along_best_axis_1e-16_ohm_m2": 4.79, "resistivity_times_mean_free_path_along_worst_axis_1e-16_ohm_m2": 10.9, "spin_polarisation_of_current_percent": 10}, "structure": {"cell": {"a": 2.705, "c": 18.727}, "sites": [["Ni", "2a", 0, 0, 0], ["Ru", "4e", 0, 0, 0.2036], ["Pt", "4e", 0, 0, 0.4041]], "relaxed_in": "r²SCAN", "starting_structure": "a calculated one from the Alexandria database"}, "ground_state": {"method": "r²SCAN", "program": "dft", "energy_above_hull_meV_per_atom": 26, "magnetic_order": "ferromagnetic", "kind_of_order_is_decided_in_this_method": false}, "notes_on_the_results": {"notes": ["The plasma frequency is 7.17 eV in the ab plane and 4.77 along c, with a root mean square of 6.47.", "The resistivity times λ is 4.79 × 10⁻¹⁶ Ω m² in the ab plane and 10.9 along c, with a harmonic mean of 5.89.", "The mean plasma frequency is 4.81 eV for the majority spin and 4.33 eV for the minority spin, which add in squares. In these sums the two spins have 0.36 and 0.67 states per eV and atom, with root-mean-square velocities of 5.80 and 3.84 × 10⁵ m/s. With one relaxation time, the current's spin polarisation is 10%, in favour of the majority spin.", "The remaining notes are on the crystal's structure and ground state.", "The magnetic order is undecided, since the lowest states are too close to rank with confidence."]}, "run_times": {"this_property": ["r²SCAN single point with band energies (5 atoms, 1,600 k-points, bands at 119 k-points, spin-polarised): 33 s on 4 vCPUs (AMD EPYC).", "r²SCAN single point with band energies, 4 runs (5 atoms, 1,600 k-points, spin-polarised): from 14 s (bands at 273 k-points) to 18 s (bands at 684 k-points) on 16 vCPUs (AMD EPYC), summing to 64 s.", "BoltzTraP2, band interpolation and Boltzmann transport, 3 runs (5 atoms): from 13 s (20 bands, 119 irreducible k-points) to 19 s (21 bands, 273 irreducible k-points) on 4 vCPUs (AMD EPYC), summing to 48 s.", "Together these used 22 vCPU-minutes."]}}